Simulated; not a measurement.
{"formula": "ZrCrCo", "space_group": "Amm2", "property": "a calculation that gave no result", "of": {"calculation": "magnetocrystalline anisotropy", "settings": {"functional": "r2SCAN", "self-consistent": false}}, "method": {"name": "magnetocrystalline anisotropy, for the crystal as relaxed in r²SCAN", "program": "dft"}, "notes": ["The remaining notes are on the crystal's structure and ground state.", "r²SCAN puts the magnetic metals Cr, Fe and Co too low in energy beside many of their compounds, so one that has been made can seem unstable, most of all where that element is among its competing phases.", "r²SCAN can give a metal moments that are too large, or that the real one lacks, and can choose the wrong order."], "caution": "The crystal's structure or ground state is in some doubt; see the notes after the results.", "structure": {"cell": {"a": 8.249, "b": 4.915, "c": 8.991}, "sites": [["Zr", "4c", 0.194, 0, 0], ["Zr", "4c", 0.3161, 0, 0.3288], ["Cr", "2a", 0, 0, 0.4966], ["Cr", "2b", 0.5, 0, 0.8278], ["Cr", "4d", 0, 0.2459, 0.2465], ["Co", "4c", 0.2545, 0, 0.6612], ["Co", "4e", 0.5, 0.2487, 0.0797]], "relaxed_in": "r²SCAN", "starting_structure": "a calculated one from the Materials Project"}, "ground_state": {"method": "r²SCAN", "program": "dft", "energy_above_hull_meV_per_atom": 178, "magnetic_order": "ferrimagnetic"}, "notes_on_the_results": {"notes": ["The anisotropy is not settled, since the spins' response to spin–orbit coupling comes out unstable. An unstable response may be the method's fault, or the calculated collinear order may be no minimum.", "The remaining notes are on the crystal's structure and ground state.", "A non-collinear magnetic order, of which none was calculated, is likely to be lower.", "In its magnetic order, a distortion strains the crystal by up to 2.1% and shifts atoms by up to 0.05 Å, which is averaged out in the structure that is given."]}, "run_times": {"this_calculation": ["r²SCAN single point with force-theorem magnetic anisotropy, stopped by an error, 3 runs (12 atoms, 224 k-points, spin-polarised): 2.8 to 6.1 min each on 16 vCPUs (Intel Xeon), summing to 13 min."]}}